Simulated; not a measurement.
{"formula": "PdTe5", "space_group": "P2/m", "property": "surface energy and work function", "of": {"face": "(1 0 0)", "termination": "Te, with Te at 0.12 Å and PdTe at 1.54 Å beneath it as cut"}, "method": {"name": "r²SCAN+rVV10 on a slab", "program": "dft", "known_error": "In our r²SCAN tests, work functions were 0.2 eV too low on average and up to 0.7 (37 faces of 16 crystals), and five elements' mean surface energies within 21% of measurement; compounds' are untested."}, "notes": ["The surface stress is rough: in our test on one face of a metal, it went from 0.8 to 1.9 N/m with the mesh and the thickness.", "The cut breaks 15.0 Te–Te (2.84 to 3.31 Å) bonds per nm², for the two new faces together.", "The slab is bare and stoichiometric. A learned potential (PET-OMat) chose its cut and starting positions, from which r²SCAN+rVV10 relaxed it. A reconstruction may have been missed, and no other thickness was tried.", "The values leave out spin–orbit coupling."], "structure": {"cell": {"a": 5.151, "b": 4.136, "c": 8.07, "beta": 90.84}, "sites": [["Pd", "1a", 0, 0, 0], ["Te", "1f", 0, 0.5, 0.5], ["Te", "2m", 0.275, 0, 0.2877], ["Te", "2n", 0.2983, 0.5, 0.8784]], "relaxed_in": "r²SCAN+rVV10", "starting_structure": "a calculated one from the Alexandria database", "slab": {"atoms": 18, "thickness_A": 15.5, "surface_cell": {"a": 4.14, "b": 8.07, "gamma": 90.0}}}, "values": {"surface_energy_J_per_m2": 0.44, "work_function_eV": 4.88, "tensile_surface_stress_averaged_over_directions_N_per_m": 0.9, "outer_atoms_move_out_from_slab_middle_A": {"Te": 0.08}}, "ground_state": {"method": "r²SCAN+rVV10", "program": "dft", "energy_above_hull_meV_per_atom": 29, "magnetic_order": "none"}, "run_times": {"this_property": ["The learned potential PET-OMat, first guess at the structure, which DFT may not use (6 atoms): 10 s on 4 vCPUs (AMD EPYC).", "The learned potential PET-OMat, screening and relaxations of candidate slabs, 3 runs (at most 112 atoms): from 58 s (1 face) to 3.9 min (12 faces) on 16 vCPUs (AMD EPYC), summing to 6.1 min.", "r²SCAN+rVV10 relaxation in a fixed cell, 3 runs (cell with vacuum): from 37 s (18 atoms, 45 k-points, 6 steps) to 2.4 min (48 atoms, 20 k-points, 9 steps) on 16 vCPUs (AMD EPYC), summing to 3.9 min.", "r²SCAN+rVV10 single point, 6 runs: from 19 s (6 atoms, 1,274 k-points) to 1.8 min (48 atoms, 42 k-points, cell with vacuum) on 16 vCPUs (AMD EPYC), summing to 4.5 min.", "Together these used 3.8 vCPU-hours.", "These runs were for 3 cuts of its faces together."]}}